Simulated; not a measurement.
{"formula": "ZnMoO4", "space_group": "P2/c", "property": "pair of antisites", "of": {"defect": "Mo and Zn on each other's sites", "charge": 0}, "method": {"name": "r²SCAN supercell, relaxed in a fixed cell", "program": "dft", "known_error": "It wasn't checked against measurement; in seven tests a larger cell changed it by up to 0.34 eV, and may change it by more where the two atoms aren't neighbours or leave their sites."}, "notes": ["Two nearby atoms of unlike elements, from among Mo and Zn, were exchanged in a supercell of 96 atoms that repeats every 11.0 Å, and all atoms were relaxed in the fixed cell.", "Only the neutral defect was calculated, though in a crystal with a gap a charged one may cost less.", "The remaining notes are on the crystal's structure and ground state.", "The gap in r²SCAN is typically 20 to 30% too narrow, by our tests."], "values": {"energy_to_exchange_two_nearby_atoms_eV": 3.27}, "structure": {"cell": {"a": 4.677, "b": 5.742, "c": 4.869, "beta": 90.12}, "sites": [["Zn", "2e", 0, 0.1873, 0.25], ["Mo", "2f", 0.5, 0.6898, 0.25], ["O", "4g", 0.2444, 0.1233, 0.5942], ["O", "4g", 0.2825, 0.3945, 0.0598]], "relaxed_in": "r²SCAN", "starting_structure": "a calculated one from the Materials Project"}, "ground_state": {"method": "r²SCAN", "program": "dft", "energy_above_hull_meV_per_atom": 0, "magnetic_order": "none"}, "notes_on_the_results": {"notes": ["The cheapest pair is Mo–Zn (3.45 Å), whose exchange takes 3.27 eV.", "The mean distance to the atoms that were nearest to each site goes from 1.83 to 2.02 Å with Zn on Mo's site (4 O, which end at 1.88 to 2.15 Å) and from 2.03 to 1.85 Å with Mo on Zn's site (4 O, which end at 1.74 to 2.09 Å). The only distance that shortens by 0.4 Å or more, to under 3.6 Å, is Mo–O, from 3.23 to 2.74 Å.", "The crystal's gap in r²SCAN is 2.53 eV, and the swap leaves 8.0 electrons in it, about 0.7 eV above the valence band (from 0.3 to 0.9 eV in this cell). Further filled levels lie up to about 0.2 eV above the valence band.", "A learned potential (PET-OMat) gave DFT its first guesses, and found no other low minimum by pushing the atoms around this pair, leaving aside any in which it goes back. Also relaxed: Mo–Zn (3.69 Å), 0.67 eV higher; Mo–Zn (3.71 Å), 1.11 eV higher."]}, "run_times": {"this_property": ["The learned potential PET-OMat, relaxations of a supercell with an antisite pair (96 atoms, 3 defect positions): 1.7 min on 16 vCPUs (AMD EPYC).", "r²SCAN relaxation in a fixed cell, 4 runs (96 atoms, 9 k-points): from 61 s (6 steps) to 86 s (7 steps) on 16 vCPUs (AMD EPYC), summing to 4.7 min.", "r²SCAN single point, 7 runs (96 atoms): from 53 s to 71 s (both of those: 9 k-points, spin-polarised) on 16 vCPUs (AMD EPYC), summing to 7.7 min.", "r²SCAN single point, 2 runs (12 atoms): 5 s (72 k-points) and 8 s (128 k-points) on 4 vCPUs (Intel Xeon 6975P-C).", "Together these used 3.8 vCPU-hours.", "Its runs, timed or not, include those on the perfect crystal."]}}